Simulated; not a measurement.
{"formula": "La5Rh2Ag", "space_group": "I4/mcm", "property": "magnetic ground state among collinear orders", "method": {"name": "r²SCAN", "program": "dft", "known_error": "On metals with no moment on V to Ni or in an f shell in our tests, it told rightly whether a magnet has a net moment or is an antiferromagnet in 4 of 7, gave moments to 7 of 18 that have no magnetic order, and made weak magnets' moments several times too large. Its competing phases and elements may have used any of our builds. Put on one zero, their energies agreed within 0.13 meV per atom in nine of ten, but about one magnetic run in fifty ended in another state."}, "notes": ["The moments are spins alone, and a site's is that within a sphere whose radius is about 0.4 of its atom's shortest bond.", "A label such as La2 counts that element's sites, in the structure's order.", "The polarisation is averaged over about 0.1 eV."], "caution": "Some of these results are doubtful; see the notes after them.", "values": {"magnetic_order": "ferromagnetic", "kind_of_order_is_decided_in_this_method": true, "net_moment_μB_per_formula_unit": 1.09, "magnetisation_T": 0.055, "site_moments_μB": {"La2": 0.07}, "spin_polarisation_at_fermi_level_percent": 8, "list_of_orders": [{"order": "parallel spins", "energy_meV_per_magnetic_atom": 0}, {"order": "no moments", "energy_meV_per_magnetic_atom": 8.8}]}, "structure": {"cell": {"a": 8.018, "c": 14.213}, "sites": [["La", "4c", 0, 0, 0], ["La", "16l", 0.1623, 0.6623, 0.1335], ["Rh", "8h", 0.3616, 0.8616, 0], ["Ag", "4a", 0, 0, 0.25]], "relaxed_in": "r²SCAN", "starting_structure": "a calculated one from the Alexandria database"}, "ground_state": {"method": "r²SCAN", "program": "dft", "energy_above_hull_meV_per_atom": 25}, "notes_on_the_results": {"notes": ["By their coarse meshes of k-points, the list's energies can be several meV off.", "DFT often gives a metal weak moments that the real one lacks, so this one's may not be real.", "This is the lowest state found from eight collinear starts. The list's distances and energies, per magnetic atom, are from rougher runs with fewer k-points, on the structure relaxed from parallel spins. With the full k-points, and relaxed only where that promised a gain, the best other state lies 9.2 meV per magnetic atom higher. Most of the moment lies outside the spheres of the atoms that count as magnetic, so these energies aren't couplings between those atoms' spins. The atoms that count as magnetic here are 4/5 of the La."]}}